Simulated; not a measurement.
{"formula": "Ba2PtAu6Bi", "space_group": "C2/m", "property": "optical response and colour of a metal", "method": {"name": "r²SCAN", "program": "dft", "known_error": "In our tests on 21 metals, its reflectance near 633 nm missed the measured one by 4 percentage points in the median, but by 19 to 28 in copper, TiN and AuAl₂, and in an earlier test by 38 in VN."}, "notes": ["The spectrum is that of independent particles, without local fields or spin–orbit coupling. The free electrons' damping isn't calculated, but taken as 0.1 eV. The transitions between bands are smeared by 0.1 eV, and their lifetimes, which would smooth peaks and dips, are left out.", "A reflectance is a flat surface's at normal incidence, and the colour is that of its mirror reflection in daylight. They and ε are means over polarisations. The film is free-standing and has that mean ε, and the sunlight is AM1.5G. The sphere is far smaller than the wavelength, and a value for a range is a mean over photon energy.", "r²SCAN puts the filled d bands of Au too high, so any transitions from them begin too low, in a true metal by some tenths of an eV.", "The lowest plasmon is taken as the first energy at which ε₁ rises through zero with an ε₂ under 2, or under 5 if that zero is sharp."], "structure": {"cell": {"a": 13.58, "b": 5.562, "c": 9.724, "beta": 134.18}, "sites": [["Ba", "4i", 0.2651, 0, 0.7307], ["Pt", "2a", 0, 0, 0], ["Au", "4i", 0.2441, 0, 0.0882], ["Au", "8j", 0.0077, 0.2484, 0.7683], ["Bi", "2d", 0, 0.5, 0.5]], "relaxed_in": "r²SCAN", "starting_structure": "a calculated one from the Alexandria database"}, "values": {"unscreened_plasma_energy_of_free_electrons_eV": 2.86, "least_unscreened_plasma_energy_over_polarisations_eV": 2.32, "polarisation_of_plasmon_and_onset": "in the direction in which the crystal conducts best", "lowest_plasmon_eV": null, "interband_onset_eV": null, "reflectance_percent": {"450 nm": 50, "550 nm": 56, "633 nm": 58, "650 nm": 58}, "permittivity_at_633_nm": {"ε1": -5.3, "ε2": 17}, "interband_ε2": {"0.5 eV": 56, "0.75 eV": 46, "1 eV": 31, "1.25 eV": 29, "1.5 eV": 25, "2 eV": 16, "3 eV": 8.8, "5 eV": 5.0}, "plasmonic_quality_−ε1/ε2_at_633_nm": 0.31, "colour_CIELAB": {"L*": 80, "a*": 0, "b*": 6, "C*": 6}, "sunlight_absorbed_by_an_opaque_piece_percent": 42, "daylight_through_a_10_nm_film_percent": 31, "width_of_hyperbolic_range_eV": 0.0, "absorption_of_a_small_sphere_in_water_um2_per_um3": {"400 to 700 nm": 22, "700 to 1350 nm": 5.2}, "mean_interband_ε2_from_800_to_2500_nm": 36}, "ground_state": {"method": "r²SCAN", "program": "dft", "energy_above_hull_meV_per_atom": 107, "magnetic_order": "none"}, "notes_on_the_results": {"notes": ["The free electrons' plasma energy is 2.86 eV (3.2 at 13° from c, 3.0 along b and 2.3 at 31° from a). The plasmon is given for light polarised in the direction in which the crystal conducts best. That polarisation's ε₁ first rises through zero at 4.76 eV, but with an ε₂ of 4.3 that is too damped to count as a plasmon. With such a loss a zero counts only if its width is under a fifth of its energy, and this one's width is more than that energy. That polarisation has no plasmon up to 21 eV.", "For light polarised in the direction in which the crystal conducts best, the ε₂ of the transitions between bands is already over 1 at 0.3 eV, the lowest energy that is looked at, so no onset is given.", "At 633 nm, by axis, ε is −13 + 17i at 10° from c, −2.8 + 19i along b and −0.17 + 15i nearly perpendicular to the bc plane. Depending on the polarisation, the reflectance runs from 49 to 69%, a contrast of 20 points.", "The absorption of a small sphere of it in water has no strong, clear peak between 0.5 and 5 eV, but rises to 67 μm² per μm³ by 5 eV. The sphere's plasmon needs ε₁ near −3.5 and a small ε₂.", "From 5.11 eV to 7.18 eV, ε₁ is negative for one polarisation and positive for another, and that is the widest of several such stretches. But to count as hyperbolic it has to be larger in size than ε₂ in both, and no such range is 0.05 eV wide. Within that stretch it comes nearest at 5.64 eV, where ε is −0.90 + 4.9i along b and 0.54 + 4.4i along a."]}, "run_times": {"this_property": ["r²SCAN single point with independent-particle optics (10 atoms, 256 k-points, 128-point k-mesh for the optics, 172 bands, k·p interpolation between the k-points): 80 s on 16 vCPUs (Intel Xeon)."]}}